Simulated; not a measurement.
{"formula": "V6AuSn", "space_group": "Amm2", "property": "Mössbauer parameters", "of": {"nucleus": "119Sn"}, "method": {"name": "r²SCAN", "program": "dft", "known_error": "In our tests its isomer shifts missed 27 measured ones by 0.12 mm/s on average, and its splittings were typically a quarter off, and too large for tin(II)."}, "notes": ["The parameters are for atoms at rest. Velocities are for the γ ray of 23.87 keV. The splitting has the sign of eQVzz, for the excited level's tabulated quadrupole moment Q of −132 mb (Stone, IAEA, INDC(NDS)-0833, 2021).", "The hyperfine field rests on the calculated magnetic order, leaves out its orbital and dipolar parts, and isn't given as a value. At Sb in Pd₂MnSb it was 15% too large (Phys. Rev. C 13, OSTI 7362589).", "The isomer shift is against CaSnO₃ or SnO₂, from the density at the nucleus by a straight line that is fitted to the measured shifts of 27 sites. How well it ranks similar crystals hasn't been tested.", "Spin–orbit coupling is left out, which can move the gradients at and beside Au and Sn. In our tests it moved some heavy elements' by next to nothing, and Bi's in Bi₂Se₃ by over half.", "The gradients are those of the magnetic state, whose order, uneven filling of the orbitals or slight distortion can give a site a gradient or an asymmetry that the structure's symmetry forbids.", "The remaining notes are on the crystal's structure and ground state.", "r²SCAN can give a metal moments that are too large, or that the real one lacks, and can choose the wrong order.", "r²SCAN's large moments on V made several metals' volumes over 5% too large in our tests."], "caution": "The crystal's structure or ground state is in some doubt; see the notes after the results.", "values": {"sites": {"Sn": {"isomer_shift_mm_per_s": 1.51, "quadrupole_splitting_mm_per_s": -0.16, "Vzz_1e21_V_per_m2": 1.83, "asymmetry": 0.63, "Vzz_axis": "along b (towards a neighbouring V)", "contact_hyperfine_field_T": null}}}, "structure": {"cell": {"a": 4.425, "b": 5.919, "c": 9.284}, "sites": [["V", "2a", 0, 0, 0], ["V", "2b", 0.5, 0, 0.2587], ["V", "4d", 0, 0.2391, 0.2244], ["V", "4e", 0.5, 0.2427, 0.0358], ["Au", "2a", 0, 0, 0.4716], ["Sn", "2b", 0.5, 0, 0.7869]], "relaxed_in": "r²SCAN", "starting_structure": "a calculated one from the Alexandria database"}, "ground_state": {"method": "r²SCAN", "program": "dft", "energy_above_hull_meV_per_atom": 45, "magnetic_order": "antiferromagnetic"}, "notes_on_the_results": {"notes": ["At Sn the calculation gives a contact hyperfine field of zero.", "By Löwdin's projections, Sn's valence shell holds 1.38 s and 3.48 p electrons, of which the p orbital along the axis of Vzz holds 1.14 electrons, and the two across it 1.17 each on average. These counts move charge from anions to cations, so they compare only between sites with like neighbours, and to about 0.03 electron. In our tests an imbalance of under 0.2 electron followed the gradient poorly. In a few test crystals an s electron was worth about +3.6 mm/s of shift, and a p electron −0.4.", "The remaining notes are on the crystal's structure and ground state.", "The crystal's relaxation moved far from the starting structure.", "Against the structure on which the magnetic orders were first compared, the lowest one's relaxation strains the crystal by up to 4.5% and shifts atoms by up to 0.20 Å."]}, "run_times": {"this_property": ["r²SCAN single point with electric field gradients, 2 runs (16 atoms, spin-polarised): 86 s (378 k-points) and 2.7 min (770 k-points) on 16 vCPUs (AMD EPYC).", "r²SCAN single point (16 atoms, 384 k-points, spin-polarised): 5.3 min on 16 vCPUs (Intel Xeon).", "Together these used 2.5 vCPU-hours."]}}